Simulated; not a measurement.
{"series": "The ions of WO(OH)ₙ, in the gas", "what_changes": "the number of OH ligands, n", "about": "These values are gathered from the members' own records, and the series may have further members that aren't given here. A pair of members is compared in the methods that have both. The methods disagree on it if two put it in opposite orders, each by more than any stated margin, and it's otherwise too close to tell if one is within that margin. Signs are counted likewise. A percentage is null where the mean size is within the margin. Agreement between methods doesn't show that they're right.", "quantities": [{"quantity": "the vertical ionisation energy, in eV", "methods_and_checks": ["Single points in PySCF, in a triple-zeta basis with diffuse functions (quadruple zeta for CCSD(T)), on ωB97X-D3(BJ) structures, with a shared spin–orbit shift and, unless the value is vertical, zero-point energy. A member may never have been made. The check that follows covers only the members that are marked as within it. On 24 measured vertical ionisation energies of transition metals' compounds (d⁰ and d¹⁰ halides and oxides, metallocenes and two carbonyls), ωB97M-V is off by a mean of 0.22 eV (2.3%), which passes the limit of 5% that was set beforehand, as do its trends."], "members": [{"member": "WO", "note": "The methods disagree on the spin of WO: the singlet is lower in r²SCAN-D4, by up to 0.03 eV. The relaxed WO is taken as the triplet in every method.", "ωB97M-V": 8.09, "PBE0-D3(BJ)": 7.76, "r²SCAN-D4": 7.59, "B2GP-PLYP-D3(BJ)": 7.89, "CCSD(T)": 7.95}, {"member": "WO(OH)", "ωB97M-V": 8.76, "PBE0-D3(BJ)": 8.84, "r²SCAN-D4": 8.77, "B2GP-PLYP-D3(BJ)": 8.66, "CCSD(T)": 8.73}, {"member": "WO(OH)2", "ωB97M-V": 8.13, "PBE0-D3(BJ)": 7.94, "r²SCAN-D4": 7.79, "B2GP-PLYP-D3(BJ)": 7.95, "CCSD(T)": 8.03}], "agreement": {"margin": 0.05, "all methods": {"on_each_member's_sign": {"agree": 3, "disagree": 0}, "on_each_pair's_order": {"agree": 2, "disagree": 0, "too_close_to_tell": 1}}, "PBE0-D3(BJ) against ωB97M-V": {"on_each_member's_sign": {"agree": 3, "disagree": 0}, "on_each_pair's_order": {"agree": 2, "disagree": 0, "too_close_to_tell": 1}, "mean_difference": -0.147, "mean_absolute_difference_as_percent_of_the_mean_size": 2.4, "mean_absolute_difference_in_changes_between_members_as_percent_of_their_mean_size": 61.2}, "r²SCAN-D4 against ωB97M-V": {"on_each_member's_sign": {"agree": 3, "disagree": 0}, "on_each_pair's_order": {"agree": 2, "disagree": 0, "too_close_to_tell": 1}, "mean_difference": -0.277, "mean_absolute_difference_as_percent_of_the_mean_size": 3.4, "mean_absolute_difference_in_changes_between_members_as_percent_of_their_mean_size": 76.1}, "B2GP-PLYP-D3(BJ) against ωB97M-V": {"on_each_member's_sign": {"agree": 3, "disagree": 0}, "on_each_pair's_order": {"agree": 2, "disagree": 0, "too_close_to_tell": 1}, "mean_difference": -0.16, "mean_absolute_difference_as_percent_of_the_mean_size": 1.9, "mean_absolute_difference_in_changes_between_members_as_percent_of_their_mean_size": 14.9}, "CCSD(T) against ωB97M-V": {"on_each_member's_sign": {"agree": 3, "disagree": 0}, "on_each_pair's_order": {"agree": 2, "disagree": 0, "too_close_to_tell": 1}, "mean_difference": -0.09, "mean_absolute_difference_as_percent_of_the_mean_size": 1.1, "mean_absolute_difference_in_changes_between_members_as_percent_of_their_mean_size": 16.4}}}, {"quantity": "the adiabatic ionisation energy, in eV", "methods_and_checks": ["Single points in PySCF, in a triple-zeta basis with diffuse functions (quadruple zeta for CCSD(T)), on ωB97X-D3(BJ) structures, with a shared spin–orbit shift and, unless the value is vertical, zero-point energy. A member may never have been made. Each ion has the lowest form that any start reached. Other isomers weren't searched for, and may lie lower. The check that follows covers only the members that are marked as within it. On 23 measured adiabatic ionisation energies of transition metals' compounds (small oxides, carbonyls, Cp compounds and three monofluorides), ωB97M-V is off by a mean of 0.22 eV (2.9%), which passes the limit of 5% that was set beforehand, as do its trends."], "members": [{"member": "WO", "note": "The methods disagree on the spin of WO: the singlet is lower in r²SCAN-D4, by up to 0.03 eV. The relaxed WO is taken as the triplet in every method.", "ωB97M-V": 8.07, "PBE0-D3(BJ)": 7.74, "r²SCAN-D4": 7.58, "B2GP-PLYP-D3(BJ)": 7.88, "CCSD(T)": 7.96}, {"member": "WO(OH)", "ωB97M-V": 8.08, "PBE0-D3(BJ)": 8.1, "r²SCAN-D4": 8.01, "B2GP-PLYP-D3(BJ)": 7.95, "CCSD(T)": 8.1}, {"member": "WO(OH)2", "ωB97M-V": 7.95, "PBE0-D3(BJ)": 7.76, "r²SCAN-D4": 7.64, "B2GP-PLYP-D3(BJ)": 7.8, "CCSD(T)": 7.92}], "agreement": {"margin": 0.05, "all methods": {"on_each_member's_sign": {"agree": 3, "disagree": 0}, "on_each_pair's_order": {"agree": 1, "disagree": 1, "too_close_to_tell": 1}}, "PBE0-D3(BJ) against ωB97M-V": {"on_each_member's_sign": {"agree": 3, "disagree": 0}, "on_each_pair's_order": {"agree": 1, "disagree": 0, "too_close_to_tell": 2}, "mean_difference": -0.167, "mean_absolute_difference_as_percent_of_the_mean_size": 2.2, "mean_absolute_difference_in_changes_between_members_as_percent_of_their_mean_size": 269.2}, "r²SCAN-D4 against ωB97M-V": {"on_each_member's_sign": {"agree": 3, "disagree": 0}, "on_each_pair's_order": {"agree": 1, "disagree": 1, "too_close_to_tell": 1}, "mean_difference": -0.29, "mean_absolute_difference_as_percent_of_the_mean_size": 3.6, "mean_absolute_difference_in_changes_between_members_as_percent_of_their_mean_size": 323.1}, "B2GP-PLYP-D3(BJ) against ωB97M-V": {"on_each_member's_sign": {"agree": 3, "disagree": 0}, "on_each_pair's_order": {"agree": 2, "disagree": 0, "too_close_to_tell": 1}, "mean_difference": -0.157, "mean_absolute_difference_as_percent_of_the_mean_size": 2.0, "mean_absolute_difference_in_changes_between_members_as_percent_of_their_mean_size": 46.2}, "CCSD(T) against ωB97M-V": {"on_each_member's_sign": {"agree": 3, "disagree": 0}, "on_each_pair's_order": {"agree": 1, "disagree": 0, "too_close_to_tell": 2}, "mean_difference": -0.04, "mean_absolute_difference_as_percent_of_the_mean_size": 0.7, "mean_absolute_difference_in_changes_between_members_as_percent_of_their_mean_size": 100.0}}}, {"quantity": "the adiabatic electron affinity, in eV", "methods_and_checks": ["Single points in PySCF, in a triple-zeta basis with diffuse functions (quadruple zeta for CCSD(T)), on ωB97X-D3(BJ) structures, with a shared spin–orbit shift and, unless the value is vertical, zero-point energy. A member may never have been made. Each ion has the lowest form that any start reached. Other isomers weren't searched for, and may lie lower. The check that follows covers only the members that are marked as within it. On 36 measured adiabatic electron affinities of transition metals' compounds (mostly oxides and carbonyls, with only two halides), ωB97M-V is off by a mean of 0.20 eV (9.8%), which passes the limit of 12% that was set beforehand, as do its trends."], "members": [{"member": "WO", "note": "It's within the check. The methods disagree on the spin of WO: the singlet is lower in r²SCAN-D4, by up to 0.03 eV. The relaxed WO is taken as the triplet in every method. The spin–orbit shift, which is only rough for a transition metal's ions, is 0.10 eV for this value.", "ωB97M-V": 0.99, "PBE0-D3(BJ)": 1.05, "r²SCAN-D4": 1.16, "B2GP-PLYP-D3(BJ)": 0.84, "CCSD(T)": 0.93}, {"member": "WO(OH)", "note": "The methods disagree on the spin of WO(OH)⁻: the singlet is lower in r²SCAN-D4, by up to 0.05 eV. The relaxed WO(OH)⁻ is taken as the triplet in every method.", "ωB97M-V": 1.54, "PBE0-D3(BJ)": 1.25, "r²SCAN-D4": 1.11, "B2GP-PLYP-D3(BJ)": 1.43, "CCSD(T)": 1.48}, {"member": "WO(OH)2", "ωB97M-V": 0.84, "PBE0-D3(BJ)": 0.89, "r²SCAN-D4": 0.86, "B2GP-PLYP-D3(BJ)": 0.84, "CCSD(T)": 0.91}], "agreement": {"margin": 0.05, "all methods": {"on_each_member's_sign": {"agree": 3, "disagree": 0}, "on_each_pair's_order": {"agree": 1, "disagree": 0, "too_close_to_tell": 2}}, "PBE0-D3(BJ) against ωB97M-V": {"on_each_member's_sign": {"agree": 3, "disagree": 0}, "on_each_pair's_order": {"agree": 3, "disagree": 0}, "mean_difference": -0.06, "mean_absolute_difference_as_percent_of_the_mean_size": 11.9, "mean_absolute_difference_in_changes_between_members_as_percent_of_their_mean_size": 50.0}, "r²SCAN-D4 against ωB97M-V": {"on_each_member's_sign": {"agree": 3, "disagree": 0}, "on_each_pair's_order": {"agree": 2, "disagree": 0, "too_close_to_tell": 1}, "mean_difference": -0.08, "mean_absolute_difference_as_percent_of_the_mean_size": 18.4, "mean_absolute_difference_in_changes_between_members_as_percent_of_their_mean_size": 85.7}, "B2GP-PLYP-D3(BJ) against ωB97M-V": {"on_each_member's_sign": {"agree": 3, "disagree": 0}, "on_each_pair's_order": {"agree": 2, "disagree": 0, "too_close_to_tell": 1}, "mean_difference": -0.0867, "mean_absolute_difference_as_percent_of_the_mean_size": 7.7, "mean_absolute_difference_in_changes_between_members_as_percent_of_their_mean_size": 21.4}, "CCSD(T) against ωB97M-V": {"on_each_member's_sign": {"agree": 3, "disagree": 0}, "on_each_pair's_order": {"agree": 2, "disagree": 0, "too_close_to_tell": 1}, "mean_difference": -0.0167, "mean_absolute_difference_as_percent_of_the_mean_size": 5.6, "mean_absolute_difference_in_changes_between_members_as_percent_of_their_mean_size": 18.6}}}, {"quantity": "the peak of the total cross section for ionisation by electrons, in Å²", "methods_and_checks": ["The binary-encounter-Bethe (BEB) model, on PySCF's Hartree–Fock orbitals with its threshold moved to DFT's ionisation energy, or on G₀W₀'s levels from ωB97X-D3(BJ). Both have core potentials beyond Ne. On 1 measured peak cross section of a transition metal's compound, BEB on Hartree–Fock's levels is off by 0.30 Å² (2.0%), but that is too few to judge."], "members": [{"member": "WO", "note": "The methods disagree on the spin of WO: the singlet is lower in r²SCAN-D4, by up to 0.03 eV. The relaxed WO is taken as the triplet in every method.", "BEB on Hartree–Fock's levels": 6.37, "BEB on G₀W₀'s levels": 7.66}, {"member": "WO(OH)", "BEB on Hartree–Fock's levels": 7.73, "BEB on G₀W₀'s levels": 9.18}, {"member": "WO(OH)2", "BEB on Hartree–Fock's levels": 9.29, "BEB on G₀W₀'s levels": 10.9}], "agreement": {"BEB on G₀W₀'s levels against BEB on Hartree–Fock's levels": {"on_each_member's_sign": {"agree": 3, "disagree": 0}, "on_each_pair's_order": {"agree": 3, "disagree": 0}, "mean_difference": 1.45, "mean_absolute_difference_as_percent_of_the_mean_size": 18.6, "mean_absolute_difference_in_changes_between_members_as_percent_of_their_mean_size": 11.0}}}, {"quantity": "the mean static electronic polarisability, in Å³", "methods_and_checks": ["ωB97M-V without its VV10 term, in PySCF, with all electrons in x2c-TZVPPall and diffuse functions. The polarisability is the electronic part alone, from the dipole in small static fields. The check that follows covers only the members that are marked as within it. On 16 measured polarisabilities (of hydrides, halides, three metallocenes and OsO4), ωB97M-V is off by a mean of 0.31 Å³ (3.6%), which passes the limit of 6% that was set beforehand, as do its trends."], "members": [{"member": "WO", "note": "The methods disagree on the spin of WO: the singlet is lower in r²SCAN-D4, by up to 0.03 eV. The relaxed WO is taken as the triplet in every method.", "ωB97M-V": 9.79}, {"member": "WO(OH)", "ωB97M-V": 7.64}, {"member": "WO(OH)2", "ωB97M-V": 8.21}]}]}